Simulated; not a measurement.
{"formula": "Tl3Ac2NpS6", "space_group": "C2/m", "property": "altermagnetism and spin splitting", "method": {"name": "r²SCAN+rVV10", "program": "dft", "known_error": "Its classing of a given order agreed with a second analysis for all 137 antiferromagnets in our tests, so it is as sure as the calculated order and structure."}, "notes": ["These values belong to the calculated collinear order, which may well not be the real one, and another order would have others.", "The values leave out spin–orbit coupling.", "The remaining notes are on the crystal's structure and ground state.", "A partly filled 5f shell has several states in r²SCAN, and a calculation can end in one that is up to 0.1 eV per atom above the lowest, with another gap and another ranking of the magnetic orders.", "The moments on neptunium are the spins alone, without the orbital moment, which opposes the spin and is usually as large or larger. The real moments on neptunium, and their order, may be quite different, or they may vanish.", "r²SCAN puts the filled 5f levels of neptunium too high and the empty ones too low, so the real gap may be much wider than r²SCAN's.", "With spin–orbit coupling a gap in r²SCAN+rVV10 is usually too narrow, so it needn't be nearer the real one than the gap without.", "r²SCAN+rVV10 can choose the wrong magnetic order, or give one to a crystal that really has none."], "caution": "The crystal's structure or ground state is in some doubt; see the notes after the results.", "structure": {"cell": {"a": 7.481, "b": 12.942, "c": 7.742, "beta": 108.73}, "sites": [["Tl", "2a", 0, 0, 0], ["Tl", "4g", 0, 0.3337, 0], ["Ac", "4h", 0, 0.1667, 0.5], ["Np", "2d", 0, 0.5, 0.5], ["S", "4i", 0.2527, 0, 0.7136], ["S", "8j", 0.2289, 0.341, 0.7091]], "relaxed_in": "r²SCAN+rVV10", "starting_structure": "a calculated one from the Alexandria database"}, "values": {"is_altermagnet": false, "largest_spin_moment_within_a_sphere_μB": 3.63}, "ground_state": {"method": "r²SCAN+rVV10", "program": "dft", "energy_above_hull_meV_per_atom": 47, "magnetic_order": "antiferromagnetic"}, "notes_on_the_results": {"notes": ["In the calculated order, spins are opposed in 2/3 of the Np–Np pairs at 7.48 Å and in all at 7.74 Å. The real crystal's pattern can be another.", "It isn't an altermagnet, since a translation takes one spin's atoms to the other's, which makes the two spins' bands the same at every k-point. None of the orders that were searched is one.", "The remaining notes are on the crystal's structure and ground state.", "The spins lie 7.5 Å or more apart and hardly couple, so they would be paramagnetic at all but the lowest temperatures.", "The ground state's band edges weren't searched for again with spin–orbit coupling, so its gap with that may be too wide."]}}